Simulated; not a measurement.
{"series": "MoSe₂ on one layer, antiparallel, on a common lattice", "what_changes": "the lower layer", "about": "These values are gathered from the members' own records, and the series may have further members that aren't given here. A pair of members is compared in the methods that have both. The methods disagree on it if two put it in opposite orders, each by more than any stated margin, and it's otherwise too close to tell if one is within that margin. Signs are counted likewise. A percentage is null where the mean size is within the margin. Agreement between methods doesn't show that they're right.", "quantities": [{"quantity": "the barrier to sliding out of the lower hollow, in meV per cell"}, {"quantity": "the binding energy, in meV/Å²"}, {"quantity": "the spacing in the lower hollow, in Å", "methods_and_checks": ["Plane-wave PAW DFT in VASP, for free-standing layers with static nuclei, each in its method's own structure. Any values in HSE06 or the RPA are instead single points on the r²SCAN+rVV10 structures. Each layer's type of structure is assumed, and it may never have been made in that form. r²SCAN+rVV10's steps are 10% off measured ones in bilayers and 20% in thicker stacks, for BN and dichalcogenides. It puts MoS₂'s above those of WS₂, MoSe₂ and WSe₂, where the one study of all four puts it lowest. Barriers, binding energies and gaps weren't checked against measurements, and the one wall's width that was is 51% too large. "], "members": [{"member": "MoSe₂", "r²SCAN+rVV10": 3.257, "LDA": 3.046}, {"member": "WSe₂", "r²SCAN+rVV10": 3.262, "LDA": 3.055}], "agreement": {"margin": 0.005, "all methods": {"on_each_member's_sign": {"agree": 2, "disagree": 0}, "on_each_pair's_order": {"agree": 0, "disagree": 0, "too_close_to_tell": 1}}, "LDA against r²SCAN+rVV10": {"on_each_member's_sign": {"agree": 2, "disagree": 0}, "on_each_pair's_order": {"agree": 0, "disagree": 0, "too_close_to_tell": 1}, "mean_difference": -0.209, "mean_absolute_difference_as_percent_of_the_mean_size": 6.4, "mean_absolute_difference_in_changes_between_members_as_percent_of_their_mean_size": null}}}, {"quantity": "the gap in the hollow that is lower in r²SCAN+rVV10, in eV", "methods_and_checks": ["Plane-wave PAW DFT in VASP, for free-standing layers with static nuclei, each in its method's own structure. Any values in HSE06 or the RPA are instead single points on the r²SCAN+rVV10 structures. Each layer's type of structure is assumed, and it may never have been made in that form. r²SCAN+rVV10's steps are 10% off measured ones in bilayers and 20% in thicker stacks, for BN and dichalcogenides. It puts MoS₂'s above those of WS₂, MoSe₂ and WSe₂, where the one study of all four puts it lowest. Barriers, binding energies and gaps weren't checked against measurements, and the one wall's width that was is 51% too large. "], "members": [{"member": "MoSe₂", "r²SCAN+rVV10": 1.362, "LDA": 1.094, "HSE06": 1.784}, {"member": "WSe₂", "r²SCAN+rVV10": 1.314, "LDA": 1.156, "HSE06": 1.694}], "agreement": {"margin": 0.02, "all methods": {"on_each_member's_sign": {"agree": 2, "disagree": 0}, "on_each_pair's_order": {"agree": 0, "disagree": 1}}, "LDA against r²SCAN+rVV10": {"on_each_member's_sign": {"agree": 2, "disagree": 0}, "on_each_pair's_order": {"agree": 0, "disagree": 1}, "mean_difference": -0.213, "mean_absolute_difference_as_percent_of_the_mean_size": 15.9, "mean_absolute_difference_in_changes_between_members_as_percent_of_their_mean_size": 229.2}, "HSE06 against r²SCAN+rVV10": {"on_each_member's_sign": {"agree": 2, "disagree": 0}, "on_each_pair's_order": {"agree": 1, "disagree": 0}, "mean_difference": 0.401, "mean_absolute_difference_as_percent_of_the_mean_size": 30.0, "mean_absolute_difference_in_changes_between_members_as_percent_of_their_mean_size": 87.5}}}]}